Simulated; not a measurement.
{"formula": "La3Pd2CuIn3", "space_group": "P-62m", "property": "relaxed structure and formation energy", "method": {"name": "r²SCAN", "program": "dft", "known_error": "On alloys and other crystals with few anions or none in our tests, it missed measured formation enthalpies by 0.05 eV per atom and volumes by 1.5% on average. Its competing phases and elements may have used any of our builds. Put on one zero, their energies agreed within 0.13 meV per atom in nine of ten, but about one magnetic run in fifty ended in another state."}, "notes": ["A learned potential took the relaxation's first steps, and DFT finished it. No distortion of lower symmetry was looked for, except any that an order of spins or orbitals brings, so the crystal may be unstable against one.", "The hull is built from a list of measured and predicted phases of these elements, in the same method. Most of those were relaxed by a learned potential and then loosely by DFT, which in a few left the potential's cell as it was.", "In our tests the cohesive energies of 22 transition metals missed by 0.4 eV per atom on average, and a compound carries its elements' errors in proportion.", "The states at the Fermi level are averaged over about 0.1 eV.", "The formation energy is relative to double hcp La, fcc Pd (ferromagnetic in r²SCAN, unlike the real metal; the moments lower that metal by about 10 meV per Pd atom), fcc Cu and tetragonal In.", "Our list of phases has no other structure of this formula, so none was compared."], "values": {"formation_energy_eV_per_atom": -0.767, "energy_above_hull_meV_per_atom": 0, "cohesive_energy_eV_per_atom": 4.22, "band_gap_eV": 0.0, "states_at_fermi_level_per_eV_per_atom": 0.62, "unenhanced_sommerfeld_coefficient_mJ_per_K2_per_mol_of_atoms": 1.47, "density_g_per_cm3": 8.02, "volume_Å3_per_atom": 23.88, "magnetic_order": "none", "dimensions_of_bonding": 3, "is_polar": false, "nearest_neighbours_Å": {"Cu–In": 2.78, "Pd–In": 3.0, "La–Pd": 3.12}, "neighbours": {"La": "4 Pd at 3.12 Å, 1 Cu at 3.20 Å, 6 In (2 at 3.39 and 4 at 3.48 Å) and 4 La at 4.01 Å", "Pd": "3 In at 3.00 Å and 6 La at 3.12 Å", "Cu": "6 In at 2.78 Å and 3 La at 3.20 Å", "In": "2 Cu at 2.78 Å, 2 Pd at 3.00 Å, 2 In at 3.17 Å and 6 La (2 at 3.39 and 4 at 3.48 Å)"}, "lowest_mixture_of_other_formulas": [{"formula": "LaPdIn", "space_group": "P-62m", "share_of_atoms": 0.56, "formation_energy_eV_per_atom": -0.886, "structure_is_from": "OQMD"}, {"formula": "La11Pd4In9", "space_group": "Cmmm", "share_of_atoms": 0.213, "formation_energy_eV_per_atom": -0.775, "structure_is_from": "OQMD"}, {"formula": "LaCu5In", "space_group": "Pnnm", "share_of_atoms": 0.156, "formation_energy_eV_per_atom": -0.233, "structure_is_from": "the Materials Project"}, {"formula": "La3In5", "space_group": "Cmcm", "share_of_atoms": 0.071, "formation_energy_eV_per_atom": -0.686, "structure_is_by_analogy": true}], "energy_above_that_mixture_meV_per_atom": -20}, "structure": {"cell": {"a": 7.696, "c": 4.19}, "sites": [["La", "3f", 0.416, 0, 0], ["Pd", "2d", "1/3", "2/3", 0.5], ["Cu", "1a", 0, 0, 0], ["In", "3g", 0.7623, 0, 0.5]], "relaxed_in": "r²SCAN", "before_relaxation": {"source": "a calculated one from the Open Quantum Materials Database", "space_group": "P-62m", "cell": {"a": 7.79, "c": 4.147}, "sites": [["La", "3f", 0.4136, 0, 0], ["Pd", "2d", "1/3", "2/3", 0.5], ["Cu", "1a", 0, 0, 0], ["In", "3g", 0.7573, 0, 0.5]]}}, "notes_on_the_results": {"notes": ["The relaxed crystal is itself among the listed phases, one from OQMD.", "No lower state came from starting with parallel or opposed spins."]}, "run_times": {"relaxation_and_ground_state": ["The learned potential PET-MAD, first guess at the structure, which DFT may not use (9 atoms): 12 s on 4 vCPUs (Intel Xeon).", "r²SCAN single point, 10 runs (9 atoms): from 11 s (225 k-points, light settings) to 35 s (225 k-points, spin-polarised, light settings) on 4 vCPUs (AMD EPYC), summing to 3.5 min.", "r²SCAN single point, 4 runs (18 atoms, spin-polarised, light settings): from 20 s (5×5×5 k-mesh) to 42 s (162 k-points) on 16 vCPUs (AMD EPYC), summing to 2.1 min.", "r²SCAN relaxation (9 atoms, 225 k-points, 5 steps): 36 s on 4 vCPUs (AMD EPYC).", "r²SCAN relaxation (9 atoms, 588 k-points, 6 steps): 19 s on 16 vCPUs (AMD EPYC).", "r²SCAN single point with band energies (9 atoms, 250 k-points, bands at 120 k-points): 14 s on 16 vCPUs (AMD EPYC).", "Together these used 59 vCPU-minutes."]}}